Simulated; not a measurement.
{"material": "amorphous Ta₅₁Si₂₆Ti₂₃ oxide", "family": "optical oxide films and glasses", "design": {"base": "Ta", "second": "Si", "second_percent": 26, "third": "Ti", "third_percent": 23, "fourth": null, "fourth_percent": 0}, "nominal_atomic_percent": {"O": 69.28, "Si": 7.99, "Ta": 15.67, "Ti": 7.07}, "method": "One cell of this glass, which learned potentials quenched from the melt and DFT then relaxed. One cell's values scatter about the glass's. Springs kept the hot anions from pairing. So fast a quench leaves more disorder than a real glass has, and the composition may really crystallise or unmix. VASP then calculated the cells in r²SCAN+rVV10 at one k-point, without spin. A cell counts as relaxed if no force is over 0.15 eV/Å. A learned potential proposes how the ions follow a strain or a field, and directions in which it slides are pinned. That can leave one cell's modulus a fifth too high. The moduli are Voigt's averages, an upper bound. Neighbours are counted within 1.32 times the cation's usual distance to its three nearest anions, and their means are over the cations. The mean bond length averages each kind of bond's median. The formation energy is from the elements' crystals and molecules, whose runs had their own cutoff and k-meshes, with no correction. The electrons' responses are plain r²SCAN's. The spectrum is of independent electrons on a finer mesh, with the empty bands raised by HSE06's shift. Tauc's line is fitted where α is 30,000 to 200,000 per cm, and no gap is given where it ends well below the cells' lowest transitions. The index is at 633 nm, from ε∞ in a finite field, with that spectrum's dispersion.", "check_against_measurements": {"summary": "Against measurements on dense films and bulk glasses of oxides and oxynitrides, this method's mean error, and its root-mean-square error in a change, were: density 1% low and 5% (45 cases); Young's modulus 18% low and 21% (29 cases); index 1% high and 3% (34 cases); dielectric constant κ 3% low and 37% (76 cases); Tauc gap 13% low and 23% (31 cases, and 1 with no value). Over amorphous materials of all sorts, they were 1% high and 2% for 50 bond lengths, and 1% high and 13% for 53 coordination numbers. No formation energy or thermal conductivity was compared.", "properties": {"density": {"bar": "met", "least_change_taken_as_resolved": "12%"}, "Young's modulus": {"bar": "missed, with an error in a change of 21% (23% among films), against a bar of 11% and 64% for predicting no change", "least_change_taken_as_resolved": "26%"}, "refractive index": {"bar": "missed, with an error in a change of 4.1% among films, against a bar of 3.5% and 19% for predicting no change", "least_change_taken_as_resolved": "7%"}, "dielectric constant κ": {"bar": "missed, with an error in a change of 37% (45% among films), against a bar of 15% and 90% for predicting no change", "least_change_taken_as_resolved": "57%"}, "Tauc gap": {"bar": "missed, with an error in a change of 23%, against a bar of 9% and 39% for predicting no change", "least_change_taken_as_resolved": "26%"}, "mean bond length": {"bar": "missed, with an error in a change of 2.7% among films, against a bar of 2% and 22% for predicting no change", "least_change_taken_as_resolved": "4%"}, "mean coordination number": {"bar": "missed, with an error in a change of 13% (15% among films), against a bar of 10% and 69% for predicting no change", "least_change_taken_as_resolved": "17%"}}}, "atoms_in_the_cell": {"O": 70, "Si": 8, "Ta": 16, "Ti": 7}, "density_g_per_cm3": 5.544, "youngs_modulus_gpa": 93.029, "mean_coordination": 5.065, "mean_bond_length_angstrom": 1.862, "formation_energy_ev_per_atom": -3.047, "static_dielectric_constant": 14.828, "refractive_index": 1.997, "tauc_gap_ev": 4.366, "bulk_modulus_gpa": 66.502, "shear_modulus_gpa": 36.717, "electronic_dielectric_constant": 3.832, "hse06_gap_between_levels_at_gamma_ev": 4.324, "failures": [], "structure_from_the_learned_potential": {"cubic_cell_side_angstrom": 11.126, "positions_angstrom": {"O": [[8.096, 0.42, 0.991], [8.356, 4.173, 0.207], [9.027, 2.554, 5.416], [1.048, 8.028, 1.665], [5.406, 4.197, 9.34], [2.248, 9.426, 6.73], [9.644, 1.903, 10.574], [0.718, 8.588, 4.163], [7.65, 5.804, 4.491], [0.024, 5.539, 8.613], [1.029, 8.447, 10.269], [6.583, 1.776, 7.127], [5.911, 8.97, 3.846], [9.527, 7.648, 3.722], [2.386, 4.21, 5.133], [9.045, 8.375, 10.302], [1.29, 0.523, 4.38], [6.23, 9.014, 7.648], [4.712, 8.208, 5.782], [3.509, 8.937, 2.139], [8.202, 9.709, 2.985], [0.606, 0.59, 0.913], [2.09, 1.083, 9.599], [3.945, 10.528, 8.595], [0.649, 5.698, 3.909], [10.642, 10.294, 6.089], [3.611, 7.089, 0.283], [6.054, 3.055, 4.9], [10.919, 10.774, 9.491], [3.941, 4.797, 7.116], [2.742, 0.643, 2.217], [3.969, 3.251, 2.924], [7.575, 1.808, 3.364], [7.578, 6.833, 1.957], [1.343, 2.977, 2.383], [3.792, 7.56, 8.348], [9.819, 6.051, 6.323], [7.924, 10.593, 5.862], [1.298, 6.189, 6.462], [1.806, 3.361, 7.57], [7.759, 4.31, 6.436], [6.065, 6.145, 7.174], [11.05, 7.979, 7.799], [5.112, 4.889, 0.723], [4.787, 6.734, 2.689], [3.228, 9.823, 4.328], [2.732, 5.216, 1.802], [4.67, 1.192, 10.294], [8.726, 3.462, 8.754], [6.767, 10.055, 10.114], [9.277, 4.173, 3.108], [6.816, 4.175, 2.703], [10.241, 0.929, 2.963], [2.897, 6.82, 4.513], [0.729, 3.206, 10.32], [5.086, 10.761, 6.166], [6.082, 7.084, 9.644], [5.07, 0.922, 3.899], [3.745, 2.205, 6.301], [7.597, 7.978, 5.504], [8.972, 9.611, 8.1], [9.348, 0.971, 7.527], [3.241, 3.072, 0.402], [2.935, 5.256, 9.527], [5.448, 10.698, 1.444], [3.084, 10.184, 10.966], [8.283, 7.096, 8.105], [10.095, 6.101, 1.595], [7.007, 2.154, 10.237], [5.819, 2.169, 1.229]], "Si": [[3.036, 3.635, 6.497], [11.042, 6.465, 7.256], [9.235, 10.614, 6.849], [3.414, 0.221, 9.862], [4.135, 5.996, 1.42], [1.836, 5.727, 5.004], [2.759, 3.589, 1.909], [8.454, 2.952, 10.277]], "Ta": [[7.667, 7.961, 3.436], [7.321, 8.374, 9.149], [4.808, 5.853, 8.497], [6.477, 0.385, 0.099], [7.867, 6.249, 6.438], [1.417, 4.376, 9.082], [2.442, 8.528, 0.502], [7.913, 3.817, 4.388], [4.002, 9.105, 7.337], [4.078, 10.753, 2.836], [10.532, 8.939, 9.347], [1.203, 9.968, 5.21], [5.04, 3.21, 10.92], [11.053, 7.066, 2.862], [0.303, 1.243, 10.401], [8.281, 2.499, 7.159]], "Ti": [[5.698, 2.714, 3.039], [4.12, 8.001, 3.925], [8.45, 5.12, 1.77], [5.289, 1.471, 5.786], [8.539, 0.426, 2.769], [6.421, 9.491, 5.775], [0.902, 1.238, 2.713]]}}, "structure_relaxed_by_dft": {"cubic_cell_side_angstrom": 11.107, "positions_angstrom": {"O": [[8.106, 0.395, 0.964], [8.308, 4.182, 0.19], [8.989, 2.498, 5.398], [1.077, 8.013, 1.688], [5.443, 4.193, 9.317], [2.227, 9.425, 6.739], [9.642, 1.924, 10.589], [0.658, 8.562, 4.174], [7.622, 5.8, 4.448], [0.018, 5.55, 8.604], [1.012, 8.422, 10.281], [6.55, 1.763, 7.144], [5.864, 9.009, 3.832], [9.454, 7.615, 3.663], [2.366, 4.193, 5.122], [9.006, 8.346, 10.311], [1.271, 0.517, 4.384], [6.209, 8.984, 7.624], [4.685, 8.173, 5.764], [3.532, 8.911, 2.136], [8.158, 9.679, 2.971], [0.647, 0.555, 0.918], [2.088, 1.105, 9.555], [3.951, 10.525, 8.575], [0.587, 5.671, 3.909], [10.604, 10.29, 6.105], [3.63, 7.063, 0.29], [6.066, 3.031, 4.899], [10.893, 10.752, 9.482], [3.944, 4.791, 7.101], [2.775, 0.668, 2.263], [3.97, 3.206, 2.94], [7.579, 1.807, 3.325], [7.554, 6.818, 1.888], [1.337, 2.974, 2.37], [3.788, 7.559, 8.34], [9.801, 6.08, 6.292], [7.902, 10.594, 5.862], [1.301, 6.196, 6.442], [1.788, 3.383, 7.578], [7.787, 4.305, 6.394], [6.062, 6.116, 7.153], [11.027, 7.991, 7.782], [5.128, 4.883, 0.735], [4.842, 6.741, 2.702], [3.19, 9.789, 4.321], [2.766, 5.215, 1.854], [4.664, 1.2, 10.282], [8.731, 3.483, 8.733], [6.727, 10.027, 10.082], [9.282, 4.162, 3.077], [6.809, 4.165, 2.699], [10.224, 0.904, 2.942], [2.854, 6.791, 4.443], [0.739, 3.207, 10.339], [5.052, 10.728, 6.157], [6.07, 7.058, 9.632], [5.102, 0.91, 3.911], [3.735, 2.204, 6.296], [7.552, 7.97, 5.465], [8.929, 9.588, 8.103], [9.317, 0.981, 7.565], [3.254, 3.077, 0.414], [2.972, 5.238, 9.511], [5.437, 10.685, 1.43], [3.077, 10.18, 10.943], [8.266, 7.07, 8.094], [10.1, 6.094, 1.537], [7.014, 2.136, 10.199], [5.844, 2.165, 1.22]], "Si": [[3.016, 3.637, 6.497], [11.026, 6.471, 7.243], [9.205, 10.613, 6.869], [3.405, 0.235, 9.841], [4.164, 5.994, 1.443], [1.802, 5.704, 4.979], [2.769, 3.58, 1.921], [8.449, 2.956, 10.25]], "Ta": [[7.59, 7.922, 3.397], [7.32, 8.359, 9.146], [4.8, 5.844, 8.505], [6.47, 0.387, 0.085], [7.844, 6.255, 6.414], [1.413, 4.388, 9.101], [2.466, 8.513, 0.511], [7.931, 3.805, 4.36], [3.998, 9.101, 7.324], [4.104, 10.725, 2.856], [10.508, 8.913, 9.354], [1.178, 9.943, 5.22], [5.057, 3.208, 10.901], [11.025, 7.062, 2.854], [0.314, 1.24, 10.393], [8.251, 2.503, 7.154]], "Ti": [[5.71, 2.705, 3.033], [4.095, 7.985, 3.936], [8.468, 5.141, 1.735], [5.286, 1.475, 5.791], [8.529, 0.403, 2.745], [6.411, 9.49, 5.769], [0.91, 1.233, 2.709]]}}, "run_times": ["melt and quench on the learned potential PET-MAD-S 1.6 (with VASP's single points, to correct its pressure), 6 runs (101 to 104 atoms): 7,341 to 7,981 s each on 4 vCPUs (AMD EPYC).", "r²SCAN+rVV10 relaxation in VASP, 6 runs (101 to 104 atoms): 567 to 2,599 s each on 16 vCPUs (AMD EPYC).", "r²SCAN response to a field in VASP, 4 runs (101 atoms): 1,451 to 2,276 s each on 16 vCPUs (AMD EPYC, Intel Xeon).", "r²SCAN+rVV10 force constants in VASP, 4 runs (101 atoms): 506 to 983 s each on 16 vCPUs (AMD EPYC, Intel Xeon).", "r²SCAN+rVV10 elastic constants in VASP, 6 runs (101 to 104 atoms): 1,017 to 1,828 s each on 16 vCPUs (AMD EPYC).", "HSE06 levels in VASP, 4 runs (101 atoms): 186 to 368 s each on 16 vCPUs (AMD EPYC, Intel Xeon).", "r²SCAN optical spectrum in VASP, 4 runs (101 atoms): 555 to 1,052 s each on 16 vCPUs (AMD EPYC).", "r²SCAN response to a field in VASP (again, by damped steps, as the Born charges had missed their sum rule) (101 atoms): 2,958 s on 16 vCPUs (AMD EPYC)."]}